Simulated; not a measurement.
{"formula": "BaAg2SnSe4", "space_group": "I222", "property": "electronic permittivity and Born charges", "method": {"name": "HSE06 perturbation theory, with the ions held, on the structure from r²SCAN+rVV10", "program": "dft", "known_error": "In our tests of HSE06 on 19 crystals without moments, the electronic permittivity was typically 2% from the measured one, and at worst 35% too low."}, "notes": ["The indices and the reflectance, at normal incidence, hold well below the gap and above the vibrations, and the polarisability is by Clausius and Mossotti's relation. A single permittivity is a mean over directions, and the single index and the reflectance follow from the mean electronic permittivity. The principal indices are listed lowest first, and the birefringence is their spread.", "Tensors have x along a and y in the plane of a and b, and a Born tensor is that of the atom at its site's listed position, with a row for each direction of the field.", "The structure's stability wasn't tested in HSE06.", "The values leave out spin–orbit coupling.", "The remaining notes are on the crystal's structure and ground state.", "r²SCAN+rVV10 puts Cu's and Ag's filled d levels too high, so such a compound's gap is typically 0.6 to 1.1 eV too narrow, and can close."], "caution": "Some of these results are doubtful; see the notes after them.", "values": {"electronic_permittivity": 6.7, "refractive_index": 2.59, "principal_refractive_indices": [2.444, 2.604, 2.712], "birefringence": 0.268, "reflectance_below_the_gap": 0.196, "electronic_polarisability_Å3_per_formula_unit": 34.8, "electronic_permittivity_tensor": [[7.36, 0, 0], [0, 6.78, 0], [0, 0, 5.97]], "born_charges_e": [{"site": "Ag", "mean": 1.1, "tensor": [[1.38, 0.01, 0], [0.23, 1.33, 0], [0, 0, 0.6]]}, {"site": "Ba", "mean": 2.83, "tensor": [[2.46, 0, 0], [0, 3.0, 0], [0, 0, 3.05]]}, {"site": "Sn", "mean": 2.93, "tensor": [[3.19, 0, 0], [0, 2.53, 0], [0, 0, 3.08]]}, {"site": "Se", "mean": -1.99, "tensor": [[-2.1, 0.49, 0.02], [0.3, -2.05, 0.18], [0.11, 0.21, -1.83]]}]}, "structure": {"cell": {"a": 7.14, "b": 7.463, "c": 8.339}, "sites": [["Ag", "4i", 0, 0, 0.3208], ["Ba", "2b", 0.5, 0, 0], ["Sn", "2d", 0, 0.5, 0], ["Se", "8k", 0.205, 0.3019, 0.1738]], "relaxed_in": "r²SCAN+rVV10", "starting_structure": "a measured one from the Crystallography Open Database"}, "ground_state": {"method": "r²SCAN+rVV10", "program": "dft", "energy_above_hull_meV_per_atom": 0, "magnetic_order": "none"}, "notes_on_the_results": {"notes": ["Those differ slightly, which adds to the error of any difference between the runs, and can by itself fail a check.", "The field's first k-mesh was too coarse, so HSE06's response is from a finer one.", "Where the gap without exact exchange is narrow or closed, as it is here, HSE06's electronic permittivity can be far off."]}, "run_times": {"this_property": ["HSE06 single point (8 atoms, 45 k-points): 19 s on 16 vCPUs (AMD EPYC).", "HSE06 DFPT permittivity and Born charges with their ground state (8 atoms, 45 k-points): 16 min on 32 vCPUs (AMD EPYC).", "HSE06 DFPT permittivity and Born charges with their ground state (8 atoms, 192 k-points, further k-points of its own for the field's response): 4.6 min on 32 vCPUs (AMD EPYC).", "Together these used 11 vCPU-hours."]}}